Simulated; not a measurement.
{"material": "amorphous Co₅₅Fe₂₁Zr₁₄B₁₀", "nominal_atomic_percent": {"B": 10.0, "Co": 55.0, "Fe": 21.0, "Zr": 14.0}, "how_its_cells_were_made": "The learned potential PET-OMat-S 1.0 cooled 4 melts of about 100 atoms (starting temperature 3200 to 3500 K) at 89 to 96 K/ps, with its pressure corrected to DFT's, to 45% of their starting temperature, and then to 300 K in a few ps. VASP, in r²SCAN at one k-point, with collinear spin from a ferromagnetic start, then relaxed each glass's atoms and volume at 0 K. So fast a quench leaves more disorder than a real glass has, and the composition may really crystallise or unmix.", "cell": "Number 1 of 4. One cell's values scatter about the glass's.", "atoms_in_the_cell": {"B": 10, "Co": 54, "Fe": 21, "Zr": 14}, "structure": {"method": "A learned potential's quench, relaxed in r²SCAN by VASP.", "cubic_cell_side_angstrom": 10.631, "positions_angstrom": {"B": [[10.56, 0.85, 0.84], [3.46, 10.55, 9.32], [10.3, 2.49, 0.16], [3.66, 9.09, 8.29], [0.68, 3.71, 1.11], [9.07, 6.73, 7.5], [7.62, 0.4, 8.52], [5.37, 8.4, 3.05], [5.79, 3.96, 7.89], [4.83, 6.83, 10.09]], "Co": [[0.88, 3.76, 9.63], [7.07, 0.16, 1.31], [4.7, 2.27, 8.1], [9.23, 0.11, 2.12], [5.33, 10.6, 8.56], [7.17, 7.31, 7.17], [0.35, 6.46, 4.55], [7.22, 2.33, 7.66], [2.07, 5.73, 3.13], [2.32, 2.18, 8.51], [1.68, 9.7, 8.75], [3.68, 6.6, 1.13], [5.68, 5.8, 8.56], [8.52, 8.81, 0.69], [8.89, 0.48, 10.22], [8.3, 10.07, 4.74], [10.16, 5.59, 8.78], [5.55, 3.21, 5.97], [7.26, 9.62, 7.15], [4.96, 8.79, 6.78], [2.91, 3.79, 1.22], [9.94, 3.85, 4.33], [7.05, 9.59, 9.82], [1.68, 7.96, 1.53], [0.37, 9.33, 5.41], [10.07, 2.58, 2.23], [3.05, 2.42, 6.08], [2.69, 6.55, 5.72], [6.55, 1.48, 9.87], [9.07, 8.12, 5.9], [5.87, 8.12, 0.96], [1.59, 1.94, 0.7], [3.34, 0.31, 7.23], [3.4, 1.13, 2.06], [10.13, 7.06, 0.43], [6.25, 6.56, 2.97], [5.65, 8.15, 8.84], [3.64, 6.92, 7.97], [3.83, 1.73, 10.26], [6.75, 3.84, 9.76], [4.53, 4.79, 2.53], [1.53, 4.53, 5.54], [2.31, 10.37, 0.35], [9.46, 4.54, 0.35], [3.69, 8.57, 10.28], [8.21, 6.65, 1.73], [4.23, 8.78, 4.67], [6.3, 4.13, 4.01], [3.75, 4.43, 7.1], [4.02, 6.86, 3.5], [3.71, 4.45, 4.63], [3.6, 9.17, 2.19], [0.26, 1.11, 9.27], [0.1, 9.47, 0.29]], "Fe": [[7.79, 4.38, 2.14], [7.81, 4.84, 7.48], [4.56, 2.3, 3.95], [7.37, 8.95, 2.77], [0.59, 7.25, 6.82], [5.99, 5.49, 0.75], [8.96, 2.92, 9.17], [8.2, 2.32, 0.81], [10.24, 5.37, 2.48], [4.93, 10.45, 0.46], [8.86, 0.77, 6.84], [6.56, 8.45, 4.98], [5.38, 10.57, 3.07], [1.17, 10.58, 2.38], [2.47, 8.78, 6.52], [0.95, 0.37, 6.98], [1.4, 5.6, 0.85], [1.98, 8.21, 3.96], [1.69, 5.14, 7.8], [9.95, 5.27, 6.3], [8.09, 3.32, 5.66]], "Zr": [[5.75, 0.58, 5.9], [10.35, 1.03, 4.5], [7.83, 6.58, 9.73], [5.5, 2.64, 1.38], [1.57, 7.3, 9.49], [7.55, 1.8, 3.51], [1.82, 3.03, 3.34], [9.57, 9.07, 8.48], [8.21, 6.06, 4.51], [10.02, 8.41, 3.01], [2.8, 0.2, 4.57], [5.36, 6.05, 5.89], [0.06, 2.94, 7.07], [3.77, 4.5, 9.69]]}}, "density": {"method": "The volume that VASP's r²SCAN gave after the learned potential's quench.", "known_error": "Against 31 measured amorphous metals it was 3% high on average, and its root-mean-square error in a change was 9%.", "g_per_cm3": 7.93}}